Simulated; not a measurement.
{"formula": "SrCuScTe2S", "space_group": "Cmcm", "property": "band gap under pressure", "method": {"name": "r²SCAN, from cells of slightly less and more volume with the shape and atoms relaxed, at 0 K", "program": "dft", "known_error": "In our tests of r²SCAN on nine mostly stiff crystals without moments, the gap's dE/d ln V was on average 1.0 eV from the measured one and its dE/dP 7 meV per GPa, though a soft crystal's error per GPa can be many times that."}, "notes": ["The slopes leave out spin–orbit coupling, which can change them.", "The remaining notes are on the crystal's structure and ground state.", "r²SCAN puts Cu's and Ag's filled d levels too high, so such a compound's gap is typically 0.6 to 1.1 eV too narrow, and can close."], "values": {"gap_slope_with_pressure_meV_per_GPa": -46.6, "gap_slope_with_log_volume_eV": 2.46, "least_direct_gap_slope_with_log_volume_eV": 1.58, "hydrostatic_bulk_modulus_GPa": 52.9}, "structure": {"cell": {"a": 4.111, "b": 14.204, "c": 10.253}, "sites": [["Sr", "4c", 0, 0.2769, 0.25], ["Cu", "4c", 0, 0.5184, 0.25], ["Sc", "4a", 0, 0, 0], ["Te", "8f", 0, 0.3602, 0.5586], ["S", "4c", 0, 0.9373, 0.25]], "relaxed_in": "r²SCAN", "starting_structure": "a calculated one from the Open Quantum Materials Database"}, "ground_state": {"method": "r²SCAN", "program": "dft", "energy_above_hull_meV_per_atom": 45, "band_gap_eV": 0.56, "band_gap_with_spin_orbit_eV": 0.46, "magnetic_order": "none"}, "notes_on_the_results": {"notes": ["With 2% less and more volume (steps of 0.02 in ln V), and the shape and atoms relaxed, the pressure changes by +1.11 and −1.01 GPa, which is a bulk modulus of 52.9 GPa. Each 1% of volume changes a by 0.32%, b by 0.40% and c by 0.29%.", "The r²SCAN gap changes by −50 meV when squeezed and by +48 meV when stretched, so dE/d ln V is 2.46 eV and dE/dP is −46.6 meV per GPa.", "The least direct gap changes by −33 meV when squeezed and by +31 meV when stretched, so its dE/d ln V is 1.58 eV and its dE/dP is −30.0 meV per GPa."]}, "run_times": {"this_property": ["r²SCAN relaxation in a fixed cell, 6 runs (12 atoms, 144 k-points): from 11 s (1 step) to 29 s (4 steps) on 16 vCPUs (AMD EPYC), summing to 1.8 min.", "r²SCAN single point with band energies, 3 runs (12 atoms, 96 k-points, bands at 54 k-points): 6 to 11 s each on 16 vCPUs (AMD EPYC), summing to 25 s.", "Together these used 35 vCPU-minutes."]}}